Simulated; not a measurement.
{"formula": "PbHg2Cl6", "space_group": "P-1", "property": "effective masses", "method": {"name": "r²SCAN+rVV10 without spin–orbit coupling or phonons, as the bare bands' conductivity masses, averaged over each edge's carriers at 300 K", "program": "The DFT code and BoltzTraP2 26.3.1", "known_error": "In our tests against HSE06 with spin–orbit coupling, r²SCAN's mean masses were 8% off for the electrons of 12 semiconductors and 13% off for the holes of nine, which were mostly too light."}, "notes": ["A carrier's mass is the harmonic mean over directions.", "The distance to the next band is the least at one k-point, among the states within 0.1 eV of the edge.", "Spin–orbit coupling on its heavy atoms can change the masses markedly.", "Coordinates of k are in the reciprocal axes of the conventional cell.", "The remaining notes are on the crystal's structure and ground state.", "Without spin–orbit coupling, the gap in r²SCAN+rVV10 of a halide of Tl or Pb is typically about 10% too narrow."], "values": {"electron_mass_mₑ": 1.1, "electron_masses_by_direction_mₑ": {"at 6° from [1−10]": 0.69, "at 26° from [11−1]": 0.92, "at 5° from [101]": 3.3}, "electron_mass_within_layers_mₑ": 0.85, "electron_density_of_states_mass_mₑ": 1.2, "effective_density_of_conduction_states_at_300_K_per_cm3": 3.4e+19, "conduction_bottom_at": "zone-boundary point k = (0, 0, 0.5)", "distance_to_the_next_conduction_band_eV": 0.25, "hole_mass_mₑ": 2.0, "hole_masses_by_direction_mₑ": {"at 18° from the normal to the ac plane": 1.2, "at 9° from c": 2.0, "at 11° from the normal to the bc plane": 6.1}, "hole_mass_within_layers_mₑ": 2.0, "hole_density_of_states_mass_mₑ": 3.4, "effective_density_of_valence_states_at_300_K_per_cm3": 1.6e+20, "valence_top_at": "zone-boundary point k = (0.5, 0, 0)", "distance_to_the_next_valence_band_eV": 0.49}, "structure": {"cell": {"a": 4.076, "b": 6.591, "c": 9.797, "alpha": 75.34, "beta": 94.68, "gamma": 84.52}, "sites": [["Pb", "1a", 0, 0, 0], ["Hg", "2i", 0.3465, 0.3857, 0.3391], ["Cl", "2i", 0.0843, 0.4354, 0.8397], ["Cl", "2i", 0.2098, 0.7541, 0.4828], ["Cl", "2i", 0.5228, 0.0824, 0.1828]], "relaxed_in": "r²SCAN+rVV10", "starting_structure": "a calculated one from the Alexandria database"}, "ground_state": {"method": "r²SCAN+rVV10", "program": "dft", "energy_above_hull_meV_per_atom": 50, "magnetic_order": "none"}, "run_times": {"this_property": ["r²SCAN+rVV10 single point with band energies, 5 runs (9 atoms, 36 k-points): from 9 s (bands at 302 k-points) to 18 s (bands at 320 k-points) on 16 vCPUs (Intel Xeon), summing to 75 s.", "BoltzTraP2, band interpolation and Boltzmann transport (9 atoms, 4 bands, 648 irreducible k-points): 7 s on 4 vCPUs (AMD EPYC).", "Together these used 20 vCPU-minutes."]}}